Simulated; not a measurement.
{"material": "amorphous SiO₂/largely crystalline HfO₂ with an oxide layer of 50% Ga and 50% Po", "family": "dipole layers between amorphous silica and largely crystalline hafnia", "design": {"dopant": "Ga", "codopant": "Po", "share": 50}, "added_cations_1e14_per_cm2": {"Ga": 3.63, "Po": 3.63}, "method": "Learned potentials made this structure. NEP89 quenched the two films, and PET-MAD relaxed them, and then, with every mass set to 25 u, melted the middle of the stack at 5000 K, held it at 3200 K for 4.5 ps, cooled it to 1400 K in 9 ps and then to 100 K, and relaxed it. r²SCAN at 500 eV (PAW, Γ point, dipole correction) then relaxed it for up to 12 steps, towards 0.12 eV/Å. Atoms tagged 0 stayed where the potentials put them, and those tagged 2 moved as one body. The undoped stacks' and crystalline oxides' values were calculated beforehand in the DFT code, with the same PAW files. A threshold shift is the vacuum step of a blank, which is the same stack with a layer of HfO₂, less this stack's.", "check_against_measurements": "This method missed its check: for six elements, differences between mean shifts were 0.32 V off, where 0.25 was allowed and predicting no change gives 0.44. That supports a large change's direction, and not its size. The other quantities are unchecked. No measured shift was compared for Ga. No measured shift was compared for Po.", "limits": "There is no silicon channel, gate metal or fixed charge, and the layer was put at the interface by hand. The potentials have no explicit long-range electrostatics. PET-MAD's energies favour large dipoles more than r²SCAN's do, so it probably exaggerates differences between layers. The slab's free faces can set its gap. The melt's height is fixed by an assumed volume for each oxide, which the added thickness mostly repeats.", "note": "This is one small glass. Its step scatters from glass to glass by 0.6 to 1.2 V, depending on the layer, so only the mean of many is a prediction. A state's shares are as the DFT code divides it among the atoms, and another division would give other shares.", "zero_of_the_shifts": "The blank only adds HfO₂ to HfO₂, which should shift nothing, yet its vacuum step lies 0.26 ± 0.05 V from that of the stack with no layer, for an unknown cause. So the zero of these shifts is unsure by about that much, and those from the blank were mostly more negative than the measured ones.", "threshold_shift_of_all_cells_V": {"mean": -0.516, "standard_error": 0.066, "cells": 127, "mean_from_the_stack_with_no_layer": -0.252}, "r2SCAN": {"vacuum_step_hafnia_less_silica_eV": -0.936, "slab_gap_eV": 2.557, "highest_filled_state_shares": {"O": 0.94, "Si": 0.0, "Hf": 0.04, "Po": 0.0, "Ga": 0.02}, "lowest_empty_state_shares": {"O": 0.47, "Si": 0.02, "Hf": 0.06, "Po": 0.45, "Ga": 0.01}, "threshold_shift_V": -0.588, "largest_force_left_eV_per_angstrom": 0.133, "dopants": {"Ga": {"effective_coordination_number": 4.82, "oxygen_bond_angstrom": 1.919, "share_of_its_oxygens_on_Si": 0.22, "share_of_its_oxygens_on_Hf": 0.83}, "Po": {"effective_coordination_number": 3.8, "oxygen_bond_angstrom": 2.098, "share_of_its_oxygens_on_Si": 0.59, "share_of_its_oxygens_on_Hf": 0.53}}, "Si_O_Si_bridges": 41, "oxygens_on_one_Si": 14, "O_O_bonds": 0}, "structure_from_the_learned_potentials": {"cell_angstrom": [10.5, 10.5, 29.0], "elements": "O Si Si O O O Si O O O O Si O Si Si O Si Si O O O Si Si O O O O O O O O O Si O O O Si Si O O O Si O O O O Si O Si O Si O O O O Si O O Si Si O O Si Si O O Si O Si O O O Hf O O Hf O O Hf O O O Hf Hf Hf O O Hf O O Hf O O Hf O O O Hf O O O O O O Hf Hf O O O O O O O O O O O Hf Hf O O O O O O Hf Hf O O Hf O O Hf Hf Hf O O O O Hf O Hf Hf Hf O Po Ga O O O O O Po Ga O O O O O Ga O Ga O Po Po O", "tags": "1101111001111010111110111011011110010100000000110000011001111100100100001221221122211221221112221111111221112112122212211121221222112222211112211111111111111111111111", "positions_angstrom": [[1.261, 2.216, 9.459], [1.799, 8.138, 9.405], [0.545, 3.571, 8.842], [2.831, 0.196, 14.783], [0.511, 4.246, 10.369], [0.351, 2.293, 12.164], [7.429, 3.372, 13.492], [4.433, 6.752, 5.255], [5.133, 9.379, 5.751], [8.54, 8.834, 10.207], [4.853, 5.498, 9.474], [9.463, 7.582, 10.639], [0.074, 0.866, 16.02], [8.955, 9.348, 6.891], [4.075, 9.207, 11.068], [5.259, 4.156, 5.311], [8.924, 7.711, 15.857], [9.441, 0.114, 15.152], [8.689, 5.29, 18.19], [5.448, 1.873, 10.22], [9.237, 7.162, 12.177], [8.358, 6.497, 8.145], [2.549, 9.894, 13.418], [7.41, 2.483, 12.084], [2.813, 2.842, 11.44], [4.256, 7.725, 7.692], [8.985, 6.405, 9.626], [7.351, 7.932, 16.222], [6.817, 6.023, 8.068], [8.819, 3.465, 14.351], [1.177, 10.334, 12.687], [6.248, 2.737, 14.407], [5.916, 0.505, 9.449], [9.848, 2.943, 7.867], [9.446, 10.3, 8.105], [4.33, 7.704, 11.588], [4.066, 5.213, 5.689], [1.287, 2.86, 10.973], [5.896, 3.523, 7.721], [5.955, 1.586, 5.796], [10.474, 4.151, 5.578], [6.244, 3.152, 6.175], [1.408, 8.662, 7.928], [2.59, 8.597, 5.688], [10.284, 9.016, 5.966], [8.441, 7.936, 7.465], [6.266, 3.019, 11.054], [9.836, 0.408, 10.832], [6.064, 0.06, 6.409], [7.864, 3.404, 5.988], [1.165, 8.214, 6.395], [2.559, 4.74, 5.241], [1.379, 4.453, 7.744], [7.517, 0.636, 9.537], [3.742, 10.208, 12.33], [1.242, 4.994, 6.193], [0.971, 6.608, 6.224], [2.523, 6.679, 9.293], [10.38, 0.737, 12.328], [8.893, 10.318, 9.659], [5.376, 9.761, 10.317], [6.931, 4.065, 10.015], [9.262, 3.897, 6.653], [3.867, 6.323, 8.482], [2.792, 9.219, 10.076], [5.434, 0.229, 7.909], [4.122, 8.143, 6.094], [0.521, 7.939, 10.37], [6.134, 4.733, 8.782], [9.126, 5.378, 7.295], [7.634, 10.082, 6.252], [3.843, 5.244, 7.288], [3.499, 2.279, 18.27], [5.466, 7.675, 21.942], [5.464, 10.398, 21.749], [0.268, 2.292, 17.422], [8.965, 7.674, 21.941], [7.217, 5.188, 23.704], [2.127, 4.618, 15.764], [0.104, 4.09, 16.251], [8.968, 10.398, 21.749], [0.214, 2.748, 23.754], [8.965, 3.896, 23.33], [8.652, 3.52, 19.261], [6.632, 2.004, 16.388], [3.714, 5.189, 23.704], [8.963, 2.424, 21.941], [3.997, 7.828, 18.603], [3.714, 7.997, 23.756], [7.215, 2.747, 23.759], [8.91, 7.061, 19.21], [3.873, 1.255, 20.102], [1.609, 1.401, 18.664], [8.966, 9.145, 23.332], [0.216, 7.997, 23.755], [0.216, 10.439, 23.706], [2.068, 6.031, 17.539], [1.766, 5.222, 19.53], [3.719, 8.194, 16.46], [7.151, 6.426, 20.102], [5.224, 6.193, 17.971], [2.22, 2.947, 16.872], [0.216, 6.534, 20.061], [0.214, 5.189, 23.704], [1.966, 3.895, 23.33], [5.444, 5.074, 19.64], [5.713, 8.853, 18.296], [7.238, 0.777, 20.268], [7.215, 10.438, 23.706], [2.002, 8.479, 18.459], [5.01, 2.801, 17.097], [8.967, 5.148, 21.746], [3.896, 9.144, 20.079], [1.966, 10.397, 21.749], [5.466, 5.149, 21.748], [5.466, 2.424, 21.943], [0.213, 10.039, 20.019], [5.466, 3.895, 23.331], [7.215, 6.56, 22.23], [3.677, 6.411, 20.089], [5.629, 0.048, 15.673], [2.571, 3.751, 13.973], [1.966, 2.423, 21.941], [8.373, 8.946, 18.887], [3.715, 2.748, 23.756], [3.715, 1.308, 22.232], [5.703, 6.31, 16.004], [7.216, 7.996, 23.758], [1.964, 5.148, 21.747], [1.965, 9.144, 23.331], [9.483, 1.694, 19.047], [3.75, 0.218, 17.853], [0.214, 6.559, 22.229], [5.466, 9.145, 23.332], [0.214, 1.309, 22.231], [1.965, 7.675, 21.939], [3.715, 10.439, 23.707], [6.557, 0.742, 17.957], [9.824, 7.412, 17.189], [2.089, 10.193, 19.6], [8.402, 2.917, 17.221], [7.214, 1.309, 22.232], [3.715, 6.56, 22.23], [5.468, 10.482, 19.567], [3.998, 5.433, 15.453], [3.742, 6.68, 13.31], [3.961, 10.088, 16.13], [9.025, 6.305, 14.995], [6.727, 3.6, 19.582], [6.992, 4.914, 15.953], [9.374, 0.567, 13.574], [2.527, 8.307, 13.758], [1.511, 7.782, 16.451], [8.784, 4.575, 16.332], [9.648, 8.957, 15.107], [7.557, 4.945, 12.868], [1.33, 6.262, 14.912], [5.169, 3.773, 12.044], [5.39, 7.298, 14.186], [8.937, 10.491, 19.734], [8.043, 0.336, 15.899], [6.806, 9.654, 16.921], [0.383, 3.892, 19.105], [3.918, 2.535, 13.156], [9.532, 5.375, 13.226], [3.551, 4.026, 19.348]]}, "structure_after_r2SCAN": {"cell_angstrom": [10.5, 10.5, 29.0], "elements": "O Si Si O O O Si O O O O Si O Si Si O Si Si O O O Si Si O O O O O O O O O Si O O O Si Si O O O Si O O O O Si O Si O Si O O O O Si O O Si Si O O Si Si O O Si O Si O O O Hf O O Hf O O Hf O O O Hf Hf Hf O O Hf O O Hf O O Hf O O O Hf O O O O O O Hf Hf O O O O O O O O O O O Hf Hf O O O O O O Hf Hf O O Hf O O Hf Hf Hf O O O O Hf O Hf Hf Hf O Po Ga O O O O O Po Ga O O O O O Ga O Ga O Po Po O", "tags": "1101111001111010111110111011011110010100000000110000011001111100100100001221221122211221221112221111111221112112122212211121221222112222211112211111111111111111111111", "positions_angstrom": [[1.308, 2.24, 9.449], [1.802, 8.137, 9.394], [0.545, 3.571, 8.842], [2.685, 0.26, 14.635], [0.475, 4.244, 10.36], [0.47, 2.276, 12.174], [7.322, 3.442, 13.453], [4.433, 6.752, 5.255], [5.133, 9.379, 5.751], [8.575, 8.864, 10.264], [4.853, 5.493, 9.472], [9.481, 7.579, 10.655], [-0.084, 1.005, 16.029], [8.955, 9.348, 6.891], [4.067, 9.233, 11.009], [5.259, 4.156, 5.311], [8.711, 7.908, 15.775], [9.274, 0.341, 15.105], [8.566, 5.616, 18.196], [5.436, 1.904, 10.19], [9.335, 7.117, 12.188], [8.358, 6.497, 8.145], [2.47, 9.874, 13.316], [7.362, 2.5, 12.081], [2.836, 3.037, 11.424], [4.256, 7.725, 7.692], [8.974, 6.429, 9.629], [7.141, 8.059, 16.162], [6.817, 6.023, 8.068], [8.609, 3.441, 14.434], [1.058, 10.214, 12.606], [6.02, 2.891, 14.294], [5.917, 0.534, 9.436], [9.848, 2.943, 7.867], [9.446, 10.3, 8.105], [4.34, 7.731, 11.488], [4.066, 5.213, 5.689], [1.328, 2.902, 10.954], [5.896, 3.523, 7.721], [5.955, 1.586, 5.796], [10.474, 4.151, 5.578], [6.244, 3.152, 6.175], [1.408, 8.662, 7.928], [2.59, 8.597, 5.688], [10.284, 9.016, 5.966], [8.441, 7.936, 7.465], [6.26, 3.048, 11.022], [9.814, 0.513, 10.786], [6.064, 0.06, 6.409], [7.864, 3.404, 5.988], [1.165, 8.214, 6.395], [2.559, 4.74, 5.241], [1.379, 4.453, 7.744], [7.514, 0.648, 9.515], [3.668, 10.229, 12.253], [1.242, 4.994, 6.193], [0.971, 6.608, 6.224], [2.522, 6.676, 9.291], [10.365, 0.768, 12.288], [8.891, 10.333, 9.654], [5.384, 9.805, 10.312], [6.966, 4.069, 9.99], [9.262, 3.897, 6.653], [3.867, 6.323, 8.482], [2.79, 9.245, 10.015], [5.434, 0.229, 7.909], [4.122, 8.143, 6.094], [0.528, 7.947, 10.354], [6.134, 4.733, 8.782], [9.126, 5.378, 7.295], [7.634, 10.082, 6.252], [3.843, 5.244, 7.288], [3.276, 2.478, 18.089], [5.194, 8.037, 21.714], [5.192, 10.76, 21.52], [0.021, 2.5, 17.394], [8.693, 8.036, 21.712], [6.945, 5.55, 23.475], [1.974, 4.754, 15.627], [-0.088, 4.303, 16.148], [8.696, 10.76, 21.521], [-0.058, 3.109, 23.525], [8.693, 4.257, 23.102], [8.566, 3.862, 19.403], [6.512, 2.395, 16.346], [3.442, 5.551, 23.475], [8.691, 2.786, 21.712], [3.796, 8.111, 18.394], [3.442, 8.359, 23.527], [6.943, 3.109, 23.531], [8.738, 7.499, 19.027], [3.717, 1.63, 19.909], [1.357, 1.533, 18.614], [8.694, 9.506, 23.104], [-0.056, 8.358, 23.527], [-0.056, 10.801, 23.478], [1.883, 6.178, 17.313], [1.578, 5.505, 19.362], [3.532, 8.386, 16.276], [6.958, 6.865, 19.888], [5.038, 6.463, 17.803], [1.926, 3.108, 16.765], [0.007, 6.809, 19.855], [-0.058, 5.551, 23.475], [1.694, 4.256, 23.102], [5.208, 5.322, 19.452], [5.468, 9.143, 18.171], [6.978, 1.045, 20.062], [6.943, 10.799, 23.478], [1.767, 8.669, 18.119], [4.737, 3.055, 16.877], [8.695, 5.51, 21.518], [3.529, 9.436, 19.869], [1.694, 10.759, 21.52], [5.194, 5.511, 21.519], [5.194, 2.786, 21.715], [-0.218, 9.749, 19.672], [5.194, 4.257, 23.102], [6.943, 6.922, 22.002], [3.42, 6.714, 19.872], [5.539, 0.166, 15.539], [2.754, 3.784, 14.009], [1.694, 2.785, 21.713], [8.046, 9.395, 18.384], [3.443, 3.11, 23.528], [3.443, 1.67, 22.003], [5.629, 6.417, 15.886], [6.944, 8.358, 23.529], [1.692, 5.51, 21.519], [1.693, 9.506, 23.103], [9.421, 1.966, 19.271], [3.522, 0.46, 17.656], [-0.058, 6.921, 22.001], [5.194, 9.507, 23.104], [-0.058, 1.67, 22.002], [1.693, 8.037, 21.711], [3.443, 10.8, 23.479], [6.253, 1.111, 17.808], [9.695, 7.665, 17.056], [1.652, 10.263, 19.418], [8.368, 3.137, 17.37], [6.942, 1.671, 22.004], [3.443, 6.922, 22.001], [5.18, 10.783, 19.394], [3.791, 5.771, 15.33], [3.779, 6.674, 13.174], [3.87, 10.273, 15.99], [8.753, 6.457, 14.972], [6.607, 3.965, 19.498], [6.79, 4.861, 16.049], [9.332, 0.729, 13.516], [2.546, 8.283, 13.668], [1.387, 7.884, 16.207], [8.641, 4.811, 16.448], [9.381, 9.17, 15.02], [7.512, 4.999, 12.861], [1.05, 6.229, 14.614], [5.166, 3.822, 11.982], [5.469, 7.231, 13.987], [8.662, 10.757, 19.532], [7.884, 0.689, 15.822], [6.725, 9.935, 16.908], [0.228, 4.133, 18.993], [3.966, 2.548, 13.085], [9.472, 5.416, 13.355], [3.36, 4.305, 19.132]]}, "run_times": ["melt and quench of 2 cells with the learned potential PET-MAD, 64 runs (166 atoms): 2,006 to 6,921 s each on 4 vCPUs (AMD EPYC, Intel Xeon).", "r²SCAN relaxation, 128 runs (166 atoms): 451 to 1,874 s each on 16 vCPUs (AMD EPYC, Intel Xeon).", "HSE06 single point, 4 runs (166 atoms): 658 to 1,834 s each on 16 vCPUs (AMD EPYC, Intel Xeon)."]}